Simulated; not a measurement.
{"formula": "Fe3CrSb2(PO4)6", "space_group": "R3", "property": "magnetic ground state among collinear orders", "method": {"name": "r²SCAN+U (U = 2.5 eV on Fe and 1 eV on Cr)", "program": "dft", "known_error": "On oxides and halides with a U in our tests, it told rightly whether a magnet has a net moment or is an antiferromagnet in 158 of 184, missed measured ordered moments by 0.3 μB on average, and gave an order to 10 of 11 that really have none. Its competing phases and elements may have used any of our builds. Put on one zero, their energies agreed within 0.13 meV per atom in nine of ten, but about one magnetic run in fifty ended in another state."}, "notes": ["The moments are spins alone, and a site's is that within a sphere whose radius is about 0.4 of its atom's shortest bond.", "A label such as Fe1 counts that element's sites, in the structure's order.", "The values with spin–orbit coupling rest on a further run, with no atom moved and the spins started along c. All the others leave it out.", "In our tests on oxides, the gap in r²SCAN with a U missed measured ones by 0.5 eV on average, and was about as often too wide as too narrow."], "caution": "Some of these results are doubtful; see the notes after them.", "values": {"magnetic_order": "ferrimagnetic", "kind_of_order_is_decided_in_this_method": false, "net_moment_μB_per_formula_unit": 2.0, "magnetisation_T": 0.05, "site_moments_μB": {"Fe1": -3.93, "Fe2": 4.1, "Fe3": 3.93, "Cr": -2.44, "O1": 0.1, "O2": -0.1, "O3": 0.06, "O5": 0.06, "O8": 0.03}, "with_spin_orbit": {"sizes_of_spin_moments_μB": {"Fe": {"from": 3.93, "to": 4.1}, "Cr": 2.43}, "net_spin_moment_μB_per_formula_unit": 2.0}, "without_it_on_the_same_k_points": {"sizes_of_spin_moments_μB": {"Fe": {"from": 3.93, "to": 4.1}, "Cr": 2.44}, "net_spin_moment_μB_per_formula_unit": 2.0}, "list_of_orders": [{"order": "the ground state's order (spins opposed in all of the Fe1–Fe2 pairs at 4.38 Å, all of the Cr–Fe3 pairs at 4.41 Å, none of the Fe2–Fe3 pairs at 5.00 Å and none of the Cr–Fe1 pairs at 5.00 Å)", "energy_meV_per_magnetic_atom": -12.2}, {"order": "spins opposed in none of the Fe1–Fe2 pairs at 4.38 Å, all of the Cr–Fe3 pairs at 4.41 Å, all of the Fe2–Fe3 pairs at 5.00 Å and none of the Cr–Fe1 pairs at 5.00 Å", "energy_meV_per_magnetic_atom": -12.2}, {"order": "spins opposed in all of the Fe1–Fe2 pairs at 4.38 Å, none of the Cr–Fe3 pairs at 4.41 Å, none of the Fe2–Fe3 pairs at 5.00 Å and all of the Cr–Fe1 pairs at 5.00 Å", "energy_meV_per_magnetic_atom": -11.4}, {"order": "Cr opposed to Fe (spins opposed in none of the Fe1–Fe2 pairs at 4.38 Å, all of the Cr–Fe3 pairs at 4.41 Å, none of the Fe2–Fe3 pairs at 5.00 Å and all of the Cr–Fe1 pairs at 5.00 Å)", "energy_meV_per_magnetic_atom": -3.6}, {"order": "parallel spins", "energy_meV_per_magnetic_atom": 0}]}, "structure": {"cell": {"a": 8.57, "c": 22.176}, "sites": [["Fe", "3a", 0, 0, 0], ["Fe", "3a", 0, 0, 0.1973], ["Fe", "3a", 0, 0, 0.4995], ["Cr", "3a", 0, 0, 0.6984], ["Sb", "3a", 0, 0, 0.3611], ["Sb", "3a", 0, 0, 0.8624], ["P", "9b", 0.0414, 0.6676, 0.7594], ["P", "9b", 0.0436, 0.3768, 0.2603], ["O", "9b", 0.0264, 0.2101, 0.5357], ["O", "9b", 0.0277, 0.8161, 0.0353], ["O", "9b", 0.0149, 0.1872, 0.2569], ["O", "9b", 0.0161, 0.8305, 0.756], ["O", "9b", 0.1396, 0.6742, 0.8167], ["O", "9b", 0.1423, 0.4677, 0.3175], ["O", "9b", 0.1768, 0.4846, 0.5952], ["O", "9b", 0.1741, 0.6869, 0.0945]], "relaxed_in": "r²SCAN+U (U = 2.5 eV on Fe and 1 eV on Cr)", "starting_structure": "a calculated one from the Materials Project"}, "ground_state": {"method": "r²SCAN+U", "program": "dft", "energy_above_hull_meV_per_atom": 41}, "notes_on_the_results": {"notes": ["By their coarse meshes of k-points, the list's energies can be several meV off.", "The magnetic order is undecided, since the lowest states are too close to rank with confidence. One of them has a net moment of 8.0 μB per formula unit, and the values are for another. Spins are opposed in all of the Fe1–Fe2 pairs at 4.38 Å and in all of the Cr–Fe3 pairs at 4.41 Å.", "This is the lowest state found from 34 collinear starts. The list's distances and energies, per Fe or Cr atom, are from rougher runs with fewer k-points, on the structure relaxed from parallel spins. With the full k-points, and relaxed only where that promised a gain, this state lies 12.2 meV per Fe or Cr atom below parallel spins. Relaxing this order promised next to no gain, so its structure is the one to which the parallel start relaxed. The list leaves out further states, from −9.7 up."]}}